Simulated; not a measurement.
{"formula": "Y2Zr3Sn4", "space_group": "P2_1/c", "property": "orbital make-up of the electronic states", "method": {"name": "r²SCAN, with Löwdin's projections of the states", "program": "our DFT code", "known_error": "In our tests on 61 crystals, our DFT code and VASP agreed within 0.05 eV on a centre and 1 point on a share nine times in ten, but another choice of orbitals often changes a share by 10 to 60% of itself, and typically moves a centre by 0.1 eV, or by 0.3 for an early metal's d and 0.7 for a metal's p."}, "notes": ["Our DFT code projects the states on free atoms' orbitals, made orthogonal by Löwdin's method, and our own script averages over energy, so counts and shares are approximate.", "A shell's centre is the mean energy of the middle 80% of its filled states, over all its element's atoms, and its marks are the means around their 10% and 90% points. Its count includes its share of the bonds, so a formally empty shell has one too.", "Energies are from the Fermi level, and states are counted down to −17 eV. A shell may have gaps between its marks, so its centre is a mean and needn't be a level. Weight in a distant band can pull a mark far out, and the centre too.", "Densities of states are of both spins, and are converged to about 5%, except beside narrow peaks and in dips. Those at the Fermi level are averaged over about 0.1 eV, so beside a steep edge they take in its tail.", "The rest of the states lies in shells that aren't named, such as most elements' outer s, or in no orbital, as between the atoms. Most metals' empty p shells aren't projected on, so their neighbours' counts and shares take in part of that weight.", "The d shell of Y is wide enough to take in part of the neighbours' states, so its weight in the filled states and at the Fermi level can be too high.", "These states are calculated without spin–orbit coupling, which would split Sn 5p."], "structure": {"cell": {"a": 7.871, "b": 7.862, "c": 7.672, "beta": 110.36}, "sites": [["Y", "4e", 0.3141, 0.1705, 0.4426], ["Zr", "2a", 0, 0, 0], ["Zr", "4e", 0.246, 0.6746, 0.2537], ["Sn", "4e", 0.015, 0.1362, 0.6403], ["Sn", "4e", 0.4165, 0.5355, 0.651]], "relaxed_in": "r²SCAN", "starting_structure": "a calculated one from the Alexandria database"}, "values": {"filled_shells": {"Y 4d": {"electrons_per_atom": 2.1, "centre_eV": -1.89, "lower_mark_eV": -6.2, "upper_mark_eV": -0.3}, "Zr 4d": {"electrons_per_atom": 3.1, "centre_eV": -1.6, "lower_mark_eV": -4.9, "upper_mark_eV": -0.2}, "Sn 5s": {"electrons_per_atom": 1.3, "centre_eV": -7.69, "lower_mark_eV": -9.0, "upper_mark_eV": -5.4}, "Sn 5p": {"electrons_per_atom": 3.0, "centre_eV": -2.45, "lower_mark_eV": -4.6, "upper_mark_eV": -1.1}}, "states_at_the_fermi_level_per_eV_per_atom": 0.65, "mean_states_per_eV_per_atom_in_ranges_from_the_fermi_level": {"−1.5 to 0 eV": 0.67, "−0.3 to 0 eV": 0.73, "0 to 0.3 eV": 0.69, "0 to 1.5 eV": 0.49}, "shares_at_the_fermi_level_percent": {"Zr 4d": 61, "Y 4d": 27, "Sn 5p": 7, "the rest": 5}, "states_at_the_fermi_level_per_eV_per_atom_of_its_element": {"Y 4d": 0.78, "Zr 4d": 1.19, "Sn 5s": 0.007, "Sn 5p": 0.099}}, "ground_state": {"method": "r²SCAN", "program": "our DFT code", "energy_above_hull_meV_per_atom": 0, "magnetic_order": "none"}, "notes_on_the_results": {"notes": ["Within 1.5 eV of the Fermi level the density of states, per eV and atom and averaged over about 0.1 eV, is highest (0.97) at −0.75 eV. It stays above half of that from −0.88 to +0.53 eV. Within 1.5 eV of the Fermi level it is lowest (0.16) at +0.85 eV."]}, "run_times": {"this_property": ["Our DFT code, r²SCAN single point with density of states (18 atoms, 5×5×5 k-mesh, 9×9×9 k-mesh for the density of states): 88 s on 16 vCPUs (AMD EPYC)."]}}